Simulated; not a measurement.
{"material": "amorphous Zr₇₉Nb₂₁ oxide", "family": "amorphous high-κ oxides", "design": {"base": "Zr", "second": "Nb", "second_percent": 21, "third": null, "third_percent": 0, "fourth": null, "fourth_percent": 0, "nitrogen": 0}, "nominal_atomic_percent": {"Nb": 6.76, "O": 67.79, "Zr": 25.44}, "method": "The learned potential PET-MAD-S 1.6 cooled 6 melts of about 99 atoms (starting temperature 3200 to 3800 K) at 71 to 230 K/ps, with its pressure corrected to DFT's, to 45% of their starting temperature, and then to 300 K in a few ps. r²SCAN+rVV10 then relaxed each glass's atoms and volume at 0 K. Springs kept the hot anions from pairing. So fast a quench leaves more disorder than a real glass has, and the composition may really crystallise or unmix. VASP then calculated the cells in r²SCAN+rVV10 at one k-point, without spin. A cell counts as relaxed if no force is over 0.15 eV/Å. A learned potential proposes how the ions follow a strain or a field, and directions in which it slides are pinned. That can leave one cell's modulus a fifth too high. The moduli are Voigt's averages, an upper bound. Neighbours are counted within 1.32 times the cation's usual distance to its three nearest anions, and their means are over the cations. The mean bond length averages each kind of bond's median. The formation energy is from the elements' crystals and molecules, whose runs had their own cutoff and k-meshes, with no correction. The electrons' responses are plain r²SCAN's. The spectrum is of independent electrons on a finer mesh, with the empty bands raised by HSE06's shift. Tauc's line is fitted where α is 30,000 to 200,000 per cm, and no gap is given where it ends well below the cells' lowest transitions. The index is at 633 nm, from ε∞ in a finite field, with that spectrum's dispersion.", "check_against_measurements": {"summary": "Against measurements on dense films and bulk glasses of oxides and oxynitrides, this method's mean error, and its root-mean-square error in a change, were: density 1% low and 5% (45 cases); Young's modulus 18% low and 21% (29 cases); index 1% high and 3% (34 cases); dielectric constant κ 3% low and 37% (76 cases); Tauc gap 13% low and 23% (31 cases, and 1 with no value). Over amorphous materials of all sorts, they were 1% high and 2% for 50 bond lengths, and 1% high and 13% for 53 coordination numbers. No formation energy or thermal conductivity was compared.", "properties": {"density": {"bar": "met", "least_change_taken_as_resolved": "12%"}, "Young's modulus": {"bar": "missed, with an error in a change of 21% (23% among films), against a bar of 11% and 64% for predicting no change", "least_change_taken_as_resolved": "26%"}, "refractive index": {"bar": "missed, with an error in a change of 4.1% among films, against a bar of 3.5% and 19% for predicting no change", "least_change_taken_as_resolved": "7%"}, "dielectric constant κ": {"bar": "missed, with an error in a change of 37% (45% among films), against a bar of 15% and 90% for predicting no change", "least_change_taken_as_resolved": "57%"}, "Tauc gap": {"bar": "missed, with an error in a change of 23%, against a bar of 9% and 39% for predicting no change", "least_change_taken_as_resolved": "26%"}, "mean bond length": {"bar": "missed, with an error in a change of 2.7% among films, against a bar of 2% and 22% for predicting no change", "least_change_taken_as_resolved": "4%"}, "mean coordination number": {"bar": "missed, with an error in a change of 13% (15% among films), against a bar of 10% and 69% for predicting no change", "least_change_taken_as_resolved": "17%"}}}, "known_limit": "In the comparison with measurements, five of nine films with much La or Zr had a calculated κ of 1.6 to 1.8 times the measured one, though two of LaLuO₃ had a third too little. So a rise in κ that comes from adding either may not be real.", "density_g_per_cm3": {"mean": 5.358, "standard_error": 0.068, "cells": 6}, "youngs_modulus_gpa": {"mean": 121.016, "standard_error": 7.219, "cells": 6}, "refractive_index": {"mean": 2.221, "standard_error": 0.021, "cells": 4}, "static_dielectric_constant": {"mean": 24.056, "standard_error": 1.085, "cells": 4}, "tauc_gap_ev": {"mean": 4.522, "standard_error": 0.039, "cells": 4}, "mean_coordination": {"mean": 6.438, "standard_error": 0.065, "cells": 6}, "mean_bond_length_angstrom": {"mean": 2.108, "standard_error": 0.005, "cells": 6}, "formation_energy_ev_per_atom": {"mean": -3.473, "standard_error": 0.012, "cells": 6}, "reuss_lower_bound_on_youngs_modulus_gpa": 98.378, "neighbours": {"Nb": {"O": {"number": 5.825, "median_distance_angstrom": 1.983}}, "O": {"Nb": {"number": 0.577, "median_distance_angstrom": 1.983}, "Zr": {"number": 2.483, "median_distance_angstrom": 2.137}}, "Zr": {"O": {"number": 6.599, "median_distance_angstrom": 2.137}}}, "spectrum": {"note": "Near and below the gap it includes the defect states that so fast a quench leaves.", "photon_energy_ev": [3.5, 4.0, 4.5, 5.0, 5.5, 6.0, 6.5, 7.0, 7.5], "epsilon_2": [0.0, 0.001, 0.072, 0.442, 1.6, 2.96, 4.326, 5.374, 5.965]}, "notes_on_the_results": {"remarks": ["1 of the 6 melts showed Bragg peaks at first, and ended amorphous only when cooled again, faster.", "HSE06's highest filled and lowest empty levels at Γ, which may be a defect's, lie 4.14, 4.52, 4.41, 4.39 eV apart in the cells. It puts the six levels on each side of the gap 1.11 eV further apart, on average, than r²SCAN does.", "Tauc's line is fitted to the cells' mean r²SCAN spectrum of independent electrons, raised by that much, where α is 30,000 to 200,000 cm⁻¹. α first reaches 10,000 cm⁻¹ at 4.65 eV and 100,000 cm⁻¹ at 5.30 eV.", "The cells' own indices are 2.245, 2.206, 2.264, 2.168, and those cells' mean density is 5.383 g/cm³."]}, "run_times": ["melt and quench on the learned potential PET-MAD-S 1.6 (with VASP's single points, to correct its pressure), 6 runs (96 to 103 atoms): 2,955 to 6,597 s each on 4 vCPUs (AMD EPYC, Intel Xeon).", "r²SCAN+rVV10 relaxation in VASP, 6 runs (96 to 103 atoms): 347 to 979 s each on 16 vCPUs (AMD EPYC, Intel Xeon).", "r²SCAN response to a field in VASP, 4 runs (96 to 103 atoms): 2,160 to 2,934 s each on 16 vCPUs (AMD EPYC).", "r²SCAN+rVV10 force constants in VASP, 4 runs (96 to 103 atoms): 561 to 659 s each on 16 vCPUs (AMD EPYC).", "r²SCAN+rVV10 elastic constants in VASP, 6 runs (96 to 103 atoms): 706 to 2,052 s each on 16 vCPUs (AMD EPYC, Intel Xeon).", "HSE06 levels in VASP, 4 runs (96 to 103 atoms): 186 to 424 s each on 16 vCPUs (AMD EPYC, Intel Xeon).", "r²SCAN optical spectrum in VASP, 4 runs (96 to 103 atoms): 902 to 1,196 s each on 16 vCPUs (AMD EPYC, Intel Xeon)."]}